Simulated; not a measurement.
{"formula": "LuPt3", "space_group": "Pm-3m", "property": "relaxed structure and ground state", "method": {"name": "vdW-DF-cx", "program": "VASP 6.6.1", "in_general": "The crystal is relaxed with density functional theory in VASP, a plane-wave PAW code, using vdW-DF-cx, a nonlocal van der Waals functional, with spin. DFT starts from a learned potential's guess (PET-MAD or PET-OMat) where that lies near the starting structure, and from the starting structure too where the guess goes far. A few collinear magnetic orders are tried wherever a moment survives, and the relaxation keeps the starting symmetry unless such an order lowers it. All this is at 0 K, for perfectly ordered crystals, without zero-point energy, spin–orbit coupling or a Hubbard U. VASP gives the energies, forces and stresses, and our own optimiser moves the atoms and the cell, with the stress corrected for the finite cutoff."}, "structure": {"cell": {"a": 4.033}, "sites": [["Lu", "1a", 0, 0, 0], ["Pt", "3c", 0, 0.5, 0.5]], "relaxed_in": "vdW-DF-cx", "starting_structure": "a measured one from the Crystallography Open Database", "before_relaxation": {"space_group": "Pm-3m", "cell": {"a": 4.027}, "sites": [["Lu", "1a", 0, 0, 0], ["Pt", "3c", 0, 0.5, 0.5]]}}, "values": {"volume_Å3_per_atom": 16.4, "density_g_per_cm3": 19.24, "formation_energy_eV_per_atom": -1.057, "band_gap_eV": 0.0, "magnetic_order": "none"}, "measured": ["Measured at an unlisted temperature: a = 4.027 Å (Erdmann and Keller, Journal of Solid State Chemistry 7, 40, 1973; COD 1523563). The relaxed volume is 0.5% larger."], "notes_on_the_results": {"notes": ["Relaxed LuPt₃: space group Pm-3m, 4 atoms in the primitive cell, 16.40 Å³ per atom, 19.24 g/cm³", "Neighbours: Lu has 12 Pt at 2.85 Å [cuboctahedron]. Pt has 4 Lu at 2.85 Å and 8 Pt at 2.85 Å [cuboctahedron].", "Formation energy: −1.057 eV per atom, from hcp Lu (space group P6_3/mmc) and fcc Pt (space group Fm-3m).", "Magnetism: no moments. No lower state came from starting with parallel spins.", "Band gap (vdW-DF-cx): none, so it is a metal. The density of states at the Fermi level, averaged over about 0.1 eV, is 0.76 per eV per atom."]}, "run_times": {"this_calculation": ["VASP, vdW-DF-cx single point, 3 runs (4 atoms, light settings): from 18 s (5×5×5 k-mesh, spin-polarised) to 28 s (500 k-points, spin-polarised) on 16 vCPUs (AMD EPYC), summing to 65 s.", "The learned potential PET-OMat, finite-difference Hessian to precondition DFT's relaxation, 2 runs (4 atoms): 11 to 12 s each on 4 vCPUs (AMD EPYC).", "VASP, vdW-DF-cx relaxation, 2 runs (4 atoms, 3 steps): 47 s (250 k-points) and 1.9 min (13×13×13 k-mesh) on 16 vCPUs.", "VASP, vdW-DF-cx single point with band energies (4 atoms, 686 k-points, bands at 78 k-points): 43 s on 16 vCPUs (AMD EPYC).", "Together these used 73 vCPU-minutes."]}}